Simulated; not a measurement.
{"molecule": "B(iPr)3", "what": "The cross section and rate for the ionisation of triisopropylborane by electrons, with its polarisability, in the gas", "formula": "C9H21B", "ligands": {"iPr": "isopropyl"}, "about": "Each species is calculated as one molecule in vacuum, in its lowest form found. Molecules are chosen to fill series, and some have never been made.", "series": ["The ions of M(iPr)3, in the gas", "The ions of BX3, in the gas", "The ions of BH₃₋ₙ(iPr)ₙ, in the gas", "The ions of BMe₃₋ₙ(iPr)ₙ, in the gas", "The ions of B(iPr)₃₋ₙClₙ, in the gas"], "method": {"structure": "The lowest form found of the neutral, a singlet, from starts that the learned potential OrbMol-v2 proposed. It was relaxed in ωB97X-D3(BJ), in PySCF.", "cross_section": "The binary-encounter-Bethe (BEB) model of Kim and Rudd (Phys. Rev. A 50, 3954), a formula with no fitted constant, on the binding and kinetic energies of Hartree–Fock orbitals from PySCF 2.15.1. Those are in def2-TZVP. The level with the largest share (100%) of the orbital that ωB97X-D3(BJ)'s ion lacks is moved to ωB97M-V's vertical ionisation energy, as is any that lies above that, and the others keep Hartree–Fock's energies, which are often too deep. The rates depend strongly on those levels, so they're rougher than the peak. It's the total over all the ions that a collision gives, but leaves out excitation followed by autoionisation. Orbitals of like energies are listed together.", "on_G₀W₀'s_levels": "The same sum, on ωB97X-D3(BJ)'s orbitals in that basis, with their binding energies from PySCF's G₀W₀ (density-fitted, by analytic continuation), and with no level moved. Each estimates a band of the photoelectron spectrum, without spin–orbit coupling, though beyond about 20 eV a real band often breaks up into satellites. Levels that DFT puts deeper than 40 eV only keep DFT's energies, and are marked so. A level's make-up is Löwdin's, in the free atoms' orbitals.", "dipole_and_polarisability": "ωB97M-V without its VV10 term, in PySCF, with all electrons in x2c-TZVPPall and diffuse functions. The polarisability is the electronic part alone, from the dipole in small static fields."}, "checks_against_measurements": ["On 13 measured peak cross sections of main-group molecules (etchants, CO2 and halides of Si, Ga, Ge and Sn), BEB on Hartree–Fock's levels is off by a mean of 1.54 Å² (20.6%), and it misses the limits that were set beforehand (20% in values, 50% in their differences, and 85% of those with the right sign). Its mean signed error is -9.8%, and its largest is 3.71 Å². Its differences between related molecules are 38% off, and 10 of the 11 that are clearly not zero have the right sign. On those 13, BEB on G₀W₀'s levels is off by 22.7%, and misses the limits too. On 7 more (alcohols, oxides of nitrogen and C2H2), which are too few to judge, the two are off by 12.5% and 20.6%, or 16.1% and 19.5% with a rough value for SiMe4.", "The rates, and the cross sections away from the peak, aren't checked.", "On 240 measured photoelectron bands up to 20 eV, of 50 small closed-shell molecules with no metal (matched in order), G₀W₀ is off by a mean of 0.24 eV (1.6%) and at most 1.0 eV, which passes the limit of 3% that was set beforehand. On 58 measured first bands of closed shells, many with heavy atoms, G₀W₀ is off by a mean of 0.15 eV (1.3%) and at most 0.5 eV, which passes the limit of 3% that was set beforehand. Radicals' aren't checked.", "On 16 measured polarisabilities (of hydrides, halides, three metallocenes and OsO4), ωB97M-V is off by a mean of 0.31 Å³ (3.6%), which passes the limit of 6% that was set beforehand, as do its trends. It had no case like this one, so this counts as unchecked."], "vertical_ionisation_energy_eV": {"ωB97M-V": 9.47, "PBE0-D3(BJ)": 9.12, "r²SCAN-D4": 8.85, "B2GP-PLYP-D3(BJ)": 9.42}, "Hartree–Fock_orbitals_[binding_eV,kinetic_eV,electrons]": [[10.7, 35.0, 4, "moved to the ionisation energy"], [12.7, 30.3, 4], [12.8, 33.1, 6], [13.1, 32.1, 2], [13.5, 30.4, 2], [14.3, 27.5, 6], [14.9, 27.2, 4], [15.3, 26.5, 2], [15.8, 25.4, 6], [17.0, 24.3, 4], [17.6, 27.2, 2], [21.3, 33.3, 4], [22.3, 34.0, 2], [25.1, 34.6, 6], [28.2, 34.8, 4], [29.1, 32.9, 2], [206.0, 296.6, 2], [305.0, 435.9, 18]], "BEB_cross_section_Å²": {"10 eV": 0.147, "12 eV": 0.735, "15 eV": 2.72, "20 eV": 8.59, "30 eV": 17.4, "50 eV": 24.8, "70 eV": 26.4, "100 eV": 25.7, "200 eV": 20.2, "500 eV": 11.8, "1000 eV": 7.12}, "its_peak": {"eV": 74, "Å²": 26.4}, "BEB_rate_coefficient_for_Maxwellian_electrons_m³_per_s": {"kT = 2 eV": {"value": 4.9e-16, "with_the_methods'_highest_and_lowest_ionisation_energies": [4.9e-16, 6.5e-16]}, "kT = 3 eV": {"value": 4.3e-15, "with_the_methods'_highest_and_lowest_ionisation_energies": [4.3e-15, 5e-15]}, "kT = 5 eV": {"value": 3e-14, "with_the_methods'_highest_and_lowest_ionisation_energies": [3e-14, 3.3e-14]}, "kT = 10 eV": {"value": 1.7e-13, "with_the_methods'_highest_and_lowest_ionisation_energies": [1.7e-13, 1.8e-13]}}, "on_G₀W₀'s_levels": {"G₀W₀_levels_[binding_eV,kinetic_eV,electrons,make-up]": [[9.9, 35.6, 4, "59% C 2p, 22% H 1s"], [11.9, 33.7, 6, "71% C 2p, 27% H 1s"], [12.0, 31.0, 4, "58% C 2p, 38% H 1s"], [12.3, 32.3, 2, "71% C 2p, 26% H 1s"], [12.6, 31.3, 2, "50% C 2p, 37% H 1s"], [13.5, 28.2, 6, "60% C 2p, 37% H 1s"], [14.0, 27.9, 4, "68% C 2p, 29% H 1s"], [14.3, 27.0, 2, "67% C 2p, 25% H 1s"], [14.7, 25.9, 6, "65% C 2p, 29% H 1s"], [15.7, 25.0, 4, "67% C 2p, 23% H 1s"], [16.1, 27.6, 2, "67% C 2p, 20% H 1s"], [19.0, 33.8, 4, "32% C 2s, 31% H 1s"], [19.7, 34.8, 2, "31% C 2s, 30% C 2p"], [22.2, 35.6, 6, "48% C 2s, 34% H 1s"], [24.4, 35.6, 4, "60% C 2s, 22% H 1s"], [25.0, 33.4, 2, "61% C 2s, 22% H 1s"], [185.7, 296.1, 2, "99% B 1s", "DFT's"], [279.1, 435.5, 18, "99% C 1s", "DFT's"]], "BEB_cross_section_Å²": {"10 eV": 0.0317, "12 eV": 0.576, "15 eV": 3.53, "20 eV": 10.4, "30 eV": 20.2, "50 eV": 27.9, "70 eV": 29.4, "100 eV": 28.3, "200 eV": 22.1, "500 eV": 12.8, "1000 eV": 7.71}, "its_peak": {"eV": 72, "Å²": 29.4}, "BEB_rate_coefficient_for_Maxwellian_electrons_m³_per_s": {"kT = 2 eV": 5.4e-16, "kT = 3 eV": 5e-15, "kT = 5 eV": 3.6e-14, "kT = 10 eV": 2e-13}, "agreement": "Its first level, at 9.87 eV, is 4% above ωB97M-V's vertical ionisation energy. Its peak is 11% above that on Hartree–Fock's levels, and its rate at kT = 3 eV is 18% above theirs."}, "in_ωB97M-V": {"dipole_moment_D": 0.0, "mean_polarisability_Å³": 18.6}, "atoms_in_ωB97X-D3(BJ)_Å": "B 0.000 0.000 0.000; C -0.525 -0.652 2.417; C -0.109 0.510 1.498; C -1.118 1.668 1.584; H -1.505 -1.063 2.126; H -0.605 -0.319 3.466; H 0.205 -1.478 2.387; H 0.867 0.886 1.850; H -0.817 2.520 0.951; H -2.122 1.351 1.258; H -1.208 2.040 2.618; C -1.023 -2.053 -1.132; C -1.277 -0.589 -0.732; C -1.616 0.267 -1.965; H -1.901 -2.484 -1.641; H -0.807 -2.684 -0.254; H -0.167 -2.138 -1.821; H -2.152 -0.571 -0.059; H -0.783 0.277 -2.687; H -1.829 1.313 -1.689; H -2.504 -0.125 -2.489; C 1.836 1.550 -0.872; C 1.386 0.082 -0.766; C 2.441 -0.766 -0.037; H 1.102 2.164 -1.419; H 2.799 1.632 -1.405; H 1.971 2.001 0.124; H 1.285 -0.314 -1.792; H 3.414 -0.723 -0.556; H 2.144 -1.827 0.021; H 2.601 -0.409 0.994", "run_times": ["ωB97X-D3(BJ) relaxations of a neutral species, with its vibrations, and its single points in four functionals and with spin–orbit coupling, and its ions at that structure, its Hartree–Fock orbitals and its dipole in small fields, in PySCF (31 atoms): 1,580 s on 16 vCPUs (Intel Xeon).", "ωB97X-D3(BJ) single points of a neutral and its cation, with the neutral's Hartree–Fock orbitals and G0W0 levels, in PySCF (31 atoms): 185 s on 16 vCPUs (AMD EPYC)."]}